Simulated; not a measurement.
{"formula": "TiNb6Mo2", "space_group": "C2/m", "property": "Bader charges", "method": {"name": "r²SCAN, with Bader's analysis of the density", "program": "our DFT code", "known_error": "In our tests on over 100 crystals, our DFT code's and VASP's mean charges of an element differed by 0.01 e in the median, and by about 0.3 e at most, in perchlorates, where our DFT code's match a calculation with all the electrons."}, "notes": ["Sites are numbered by element in the order of the structure's list, and are given only where an element's atoms differ by 0.05 e or more.", "A Bader charge is not an oxidation state: in a salt it's usually smaller, and in an alloy it also counts how the atoms share the space.", "Our own script averages the atoms' charges, and gives any maximum of the density on a bond between two like atoms of a non-metal or metalloid to those atoms.", "Electrons between the atoms, as in an electride, count as an atom's unless the density has a maximum there."], "structure": {"cell": {"a": 10.359, "b": 3.245, "c": 9.846, "beta": 109.82}, "sites": [["Ti", "2a", 0, 0, 0], ["Nb", "4i", 0.0045, 0, 0.3267], ["Nb", "4i", 0.3239, 0, 0.113], ["Nb", "4i", 0.331, 0, 0.4374], ["Mo", "4i", 0.3355, 0, 0.7773]], "relaxed_in": "r²SCAN", "starting_structure": "a calculated one from the Alexandria database"}, "values": {"mean_charges_e": {"Ti": 1.06, "Nb": 0.11, "Mo": -0.87}, "charges_of_unlike_sites_e": {"Nb1": 0.11, "Nb2": 0.04, "Nb3": 0.19}, "mean_basin_volumes_Å3": {"Ti": 11.5, "Nb": 17.4, "Mo": 20.0}}, "ground_state": {"method": "r²SCAN", "program": "our DFT code", "energy_above_hull_meV_per_atom": 12, "magnetic_order": "none"}, "run_times": {"this_property": ["Our DFT code, r²SCAN single point with Bader charges (9 atoms, 576 k-points): 18 s on 16 vCPUs (AMD EPYC)."]}}